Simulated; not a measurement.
{"formula": "KV(HPO3)2", "space_group": "Cmc2_1", "property": "pair of antisites", "of": {"defect": "K and V on each other's sites", "charge": 0}, "method": {"name": "r²SCAN+U (U = 1 eV on V) supercell, relaxed in a fixed cell", "program": "dft", "known_error": "It wasn't checked against measurement; in our tests larger cells changed it by up to 0.52 eV, and may change it by more where the two atoms aren't neighbours or leave their sites."}, "notes": ["Only the neutral defect was calculated, though in a crystal with a gap a charged one may cost less.", "The remaining notes are on the crystal's structure and ground state.", "In our tests on oxides, the gap in r²SCAN with a U missed measured ones by 0.5 eV on average, and was about as often too wide as too narrow.", "r²SCAN+U can choose the wrong magnetic order, or give one to a crystal that really has none.", "With a U, an order of the d orbitals can distort a crystal far more than it really does."], "caution": "Some of these results are doubtful; see the notes after them.", "values": {"energy_to_exchange_two_nearby_atoms_eV": null}, "structure": {"cell": {"a": 5.318, "b": 9.311, "c": 12.186}, "sites": [["K", "4a", 0, 0.1646, 0], ["V", "4a", 0, 0.1683, 0.2954], ["H", "4a", 0, 0.1674, 0.5506], ["H", "4a", 0, 0.4984, 0.7386], ["P", "4a", 0, 0.1661, 0.6649], ["P", "4a", 0, 0.4978, 0.8527], ["O", "4a", 0, 0.0089, 0.6975], ["O", "4a", 0, 0.3472, 0.394], ["O", "8b", 0.2358, 0.4175, 0.8924], ["O", "8b", 0.2383, 0.2463, 0.6983]], "relaxed_in": "r²SCAN+U (U = 1 eV on V)", "starting_structure": "a calculated one from the Materials Cloud three-dimensional crystals database, as copied in the data set Massive Atomic Diversity"}, "ground_state": {"method": "r²SCAN+U", "program": "dft", "energy_above_hull_meV_per_atom": 0, "magnetic_order": "ferromagnetic", "kind_of_order_is_decided_in_this_method": false}, "notes_on_the_results": {"notes": ["Those differ slightly, which adds to the error of any difference between the runs, and can by itself fail a check.", "Its energy isn't settled. It changes how the orbitals are filled over 5.0 Å away, so the supercell has left the crystal's state. In a supercell of 96 atoms that repeats every 10.6 Å, the calculation gave 4.25 eV for the exchange of K–V (3.96 Å). The cell's net moment changed by −6.00 μB. A lone swap's energy in this crystal may be very different, so nothing here counts as a value. A learned potential (PET-OMat) finds the crystal itself ready to distort, which may be its own error, so DFT started from the undistorted crystal. Other minima weren't looked for, and one may be lower.", "The remaining notes are on the crystal's structure and ground state.", "The crystal's relaxation began in space group P6_3mc with 24 atoms in the primitive cell, and didn't keep that symmetry.", "The magnetic order is undecided, since the lowest states are too close to rank with confidence.", "The gap depends on the order: in r²SCAN+U and on the same k-points, another state, with opposed spins and no net moment, has a gap that is 0.33 eV wider."]}, "run_times": {"this_property": ["The learned potential PET-OMat, relaxations of a supercell with an antisite pair (96 atoms, 3 defect positions): 2.5 min on 16 vCPUs (AMD EPYC).", "r²SCAN+U relaxation in a fixed cell, 6 runs (96 atoms, 6 k-points, spin-polarised): from 2.0 min (6 steps) to 7.7 min (20 steps) on 16 vCPUs, summing to 25 min.", "r²SCAN+U single point, 7 runs (spin-polarised): from 15 s (24 atoms, 108 k-points) to 3.1 min (96 atoms, 3×3×3 k-mesh) on 16 vCPUs, summing to 12 min.", "r²SCAN+U single point (24 atoms, 24 k-points, spin-polarised): 15 s on 4 vCPUs (AMD EPYC).", "r²SCAN+U single point, with its SCF unconverged (96 atoms, 3×3×3 k-mesh, spin-polarised): 43 min on 16 vCPUs (AMD EPYC).", "r²SCAN+U single point (96 atoms, 3×3×3 k-mesh, spin-polarised): 43 min on 32 vCPUs (AMD EPYC).", "Together these used 45 vCPU-hours.", "Its runs, timed or not, include those on the perfect crystal."]}}